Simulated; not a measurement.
{"formula": "Ba4Sn2Bi5", "space_group": "P2/m", "property": "orbital make-up of the electronic states", "method": {"name": "r²SCAN+rVV10, with Löwdin's projections of the states", "program": "our DFT code", "known_error": "In our tests on 61 crystals, our DFT code and VASP agreed within 0.05 eV on a centre and 1 point on a share nine times in ten, but another choice of orbitals often changes a share by 10 to 60% of itself, and typically moves a centre by 0.1 eV, or by 0.3 for an early metal's d and 0.7 for a metal's p."}, "notes": ["Our DFT code projects the states on free atoms' orbitals, made orthogonal by Löwdin's method, and our own script averages over energy, so counts and shares are approximate.", "A shell's centre is the mean energy of the middle 80% of its filled states, over all its element's atoms, and its marks are the means around their 10% and 90% points. Its count includes its share of the bonds, so a formally empty shell has one too.", "Energies are from the Fermi level, and states are counted down to −17 eV. A shell may have gaps between its marks, so its centre is a mean and needn't be a level. Weight in a distant band can pull a mark far out, and the centre too.", "Densities of states are of both spins, and are converged to about 5%, except beside narrow peaks and in dips. Those at the Fermi level are averaged over about 0.1 eV, so beside a steep edge they take in its tail.", "The rest of the states lies in shells that aren't named, such as most elements' outer s, or in no orbital, as between the atoms. Most metals' empty p shells aren't projected on, so their neighbours' counts and shares take in part of that weight.", "The empty d shell of Ba is projected on for the shares, and not for the counts.", "The d shell of Ba is wide enough to take in part of the neighbours' states, so its weight at the Fermi level can be too high.", "These states are calculated without spin–orbit coupling, which would split Ba 5p, Bi 6p and Sn 5p."], "structure": {"cell": {"a": 8.309, "b": 5.115, "c": 9.743, "beta": 94.91}, "sites": [["Ba", "2m", 0.2551, 0, 0.5988], ["Ba", "2m", 0.2721, 0, 0.1211], ["Sn", "2n", 0.413, 0.5, 0.3677], ["Bi", "1b", 0, 0.5, 0], ["Bi", "2n", 0.0442, 0.5, 0.3361], ["Bi", "2n", 0.3585, 0.5, 0.8658]], "relaxed_in": "r²SCAN+rVV10", "starting_structure": "a calculated one from the Alexandria database"}, "values": {"filled_shells": {"Ba 5p": {"electrons_per_atom": 6.0, "centre_eV": -13.88, "lower_mark_eV": -14.1, "upper_mark_eV": -13.5}, "Sn 5s": {"electrons_per_atom": 1.6, "centre_eV": -7.12, "lower_mark_eV": -9.4, "upper_mark_eV": -3.7}, "Sn 5p": {"electrons_per_atom": 3.2, "centre_eV": -2.17, "lower_mark_eV": null, "upper_mark_eV": -0.4}, "Bi 6s": {"electrons_per_atom": 1.9, "centre_eV": -10.64, "lower_mark_eV": -11.8, "upper_mark_eV": -7.3}, "Bi 6p": {"electrons_per_atom": 3.8, "centre_eV": -2.1, "lower_mark_eV": -5.0, "upper_mark_eV": -0.5}}, "states_at_the_fermi_level_per_eV_per_atom": 0.46, "mean_states_per_eV_per_atom_in_ranges_from_the_fermi_level": {"−1.5 to 0 eV": 0.59, "−0.3 to 0 eV": 0.52, "0 to 0.3 eV": 0.39, "0 to 1.5 eV": 0.41}, "shares_at_the_fermi_level_percent": {"Bi 6p": 51, "Ba 5d": 22, "Sn 5p": 17, "Bi 6s": 4, "Sn 5s": 3, "the rest": 4}, "states_at_the_fermi_level_per_eV_per_atom_of_its_element": {"Ba 5d": 0.27, "Sn 5s": 0.076, "Sn 5p": 0.42, "Bi 6s": 0.038, "Bi 6p": 0.52}}, "ground_state": {"method": "r²SCAN+rVV10", "program": "our DFT code", "energy_above_hull_meV_per_atom": 38, "magnetic_order": "none"}, "notes_on_the_results": {"notes": ["Part of Sn 5p lies far down, among the s bands, which pull its lower mark down to −7.3 eV, so that isn't given as a value.", "Within 1.5 eV of the Fermi level the density of states, per eV and atom and averaged over about 0.1 eV, is highest (0.88) at the lower end of that range. Within 1.5 eV of the Fermi level it is lowest (0.35) at +0.35 eV."]}, "run_times": {"this_property": ["Our DFT code, r²SCAN+rVV10 single point with density of states, 2 runs (11 atoms, 140 k-points, 728-point k-mesh for the density of states): 61 to 63 s each on 16 vCPUs (AMD EPYC).", "Of these, the runs added for the analysis of the shells (methods run: r²SCAN+rVV10) used 16 vCPU-minutes.", "Of these, the runs added for the analysis of the Fermi level (methods run: r²SCAN+rVV10) used 17 vCPU-minutes.", "A calculation may also rest on runs that weren't added for it."]}}